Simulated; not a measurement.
{"formula": "LaMgAu2Ga2", "space_group": "P-3m1", "property": "plasma frequency and Fermi velocity", "method": {"name": "r²SCAN", "program": "The DFT code and BoltzTraP2 26.3.1", "known_error": "In our tests on 28 metals, its plasma frequencies missed the measured ones by 13% in the median and were mostly too high, most of all in the magnets Fe and FeSn, at 1.7 and 2.6 times the measured."}, "notes": ["BoltzTraP2 interpolated the bands from 211 irreducible k-points. The sums over the Fermi surface are at 300 K, without spin–orbit coupling. The plasma frequency is Drude's, unscreened. All electrons are taken to have one mean free path λ, which isn't calculated. Correlations that make electrons heavier are left out."], "structure": {"cell": {"a": 4.454, "c": 7.251}, "sites": [["La", "1a", 0, 0, 0], ["Mg", "1b", 0, 0, 0.5], ["Au", "2d", "1/3", "2/3", 0.307], ["Ga", "2d", "1/3", "2/3", 0.7109]], "relaxed_in": "r²SCAN", "starting_structure": "a calculated one from the Alexandria database"}, "values": {"plasma_frequency_eV": 4.94, "rms_fermi_velocity_1e5_m_per_s": 6.5, "resistivity_times_mean_free_path_1e-16_ohm_m2": 13.6, "lowest_plasma_frequency_eV": 3.48, "highest_plasma_frequency_eV": 5.53, "resistivity_times_mean_free_path_along_best_axis_1e-16_ohm_m2": 11.3, "resistivity_times_mean_free_path_along_worst_axis_1e-16_ohm_m2": 23.4}, "ground_state": {"method": "r²SCAN", "program": "dft", "energy_above_hull_meV_per_atom": 24, "magnetic_order": "none"}, "notes_on_the_results": {"notes": ["The plasma frequency is 5.53 eV in the ab plane and 3.48 along c, with a root mean square of 4.94. On their own k-mesh, these sums have 0.46 states per eV and atom at the Fermi level.", "The resistivity times λ is 11.3 × 10⁻¹⁶ Ω m² in the ab plane and 23.4 along c, with a harmonic mean of 13.6."]}, "run_times": {"this_property": ["r²SCAN single point with band energies, 2 runs (6 atoms, 450 k-points): 15 s (bands at 82 k-points) and 21 s (bands at 211 k-points) on 4 vCPUs (AMD EPYC).", "r²SCAN single point with band energies (6 atoms, 450 k-points, bands at 320 k-points): 12 s on 16 vCPUs (AMD EPYC).", "BoltzTraP2, band interpolation and Boltzmann transport, 2 runs (6 atoms, 5 bands): 11 s (82 irreducible k-points) and 12 s (211 irreducible k-points) on 4 vCPUs (AMD EPYC).", "Together these used 7.1 vCPU-minutes."]}}